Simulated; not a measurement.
{"formula": "CaRhSn5", "space_group": "P4/mmm", "property": "Bader charges", "method": {"name": "r²SCAN, with Bader's analysis of the density", "program": "our DFT code", "known_error": "In our tests on over 100 crystals, our DFT code's and VASP's mean charges of an element differed by 0.01 e in the median, and by about 0.3 e at most, in perchlorates, where our DFT code's match a calculation with all the electrons."}, "notes": ["Sites are numbered by element in the order of the structure's list, and are given only where an element's atoms differ by 0.05 e or more.", "A Bader charge is not an oxidation state: in a salt it's usually smaller, and in an alloy it also counts how the atoms share the space.", "Our own script averages the atoms' charges, and gives any maximum of the density on a bond between two like atoms of a non-metal or metalloid to those atoms.", "Electrons between the atoms, as in an electride, count as an atom's unless the density has a maximum there.", "The values leave out spin–orbit coupling.", "The remaining notes are on the crystal's structure and ground state.", "r²SCAN puts grey tin, the reference for Sn, about 0.1 eV per atom too far below white tin, the metal (against the real difference in Mehl et al., arXiv:2010.07168). So a metal's formation energy can be about 0.1 eV too high for each Sn atom, as our fit to measured intermetallics also finds, with a wide scatter. That changes its energy above the hull only where elemental Sn is a competing phase."], "structure": {"cell": {"a": 4.672, "c": 7.791}, "sites": [["Ca", "1a", 0, 0, 0], ["Rh", "1b", 0, 0, 0.5], ["Sn", "1c", 0.5, 0.5, 0], ["Sn", "4i", 0, 0.5, 0.3053]], "relaxed_in": "r²SCAN", "starting_structure": "a calculated one from the Alexandria database"}, "values": {"mean_charges_e": {"Ca": 1.35, "Rh": -0.86, "Sn": -0.1}, "charges_of_unlike_sites_e": {"Sn1": -0.43, "Sn2": -0.02}, "mean_basin_volumes_Å3": {"Ca": 14.2, "Rh": 20.7, "Sn": 27.0}}, "ground_state": {"method": "r²SCAN", "program": "our DFT code", "energy_above_hull_meV_per_atom": 79, "magnetic_order": "none"}, "run_times": {"this_property": ["Our DFT code, r²SCAN single point with Bader charges (7 atoms, 512 k-points): 24 s on 4 vCPUs (Intel Xeon)."]}}